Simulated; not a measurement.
{"formula": "ZnBeTe2", "space_group": "Pmn2_1", "property": "point defect", "of": {"defect": "Al on Be's site"}, "method": {"name": "DD-RSH-CAM supercell at one k-point, with the atoms held where r²SCAN+rVV10 left them after a search in PBEsol, and corrected for its size", "program": "VASP 6.6.1, with our DFT code for the band gap and the permittivities, and pydefect 0.10.1 for the correction", "known_error": "Seventeen donors' levels were 0.19 eV from measured ones on average, but the six deeper than 0.1 eV were 0.4 off and the worst 1.7."}, "notes": ["Charges from +1 to −1 were calculated, in a supercell of 48 atoms whose images lie 9.9 Å apart. There, at one mean-value k-point, away from Γ, VASP relaxed twelve defect structures with PBEsol, and then, with r²SCAN+rVV10, the best at each charge that the defect held. A relaxation stops, often at its first step in the second functional, once it is predicted to gain under 4 meV more in the first or 8 meV in the second, and that gain is counted. One that runs out of steps may have up to 50 meV left. The size correction (after Kumagai and Oba) uses a static permittivity of 9.0 to 9.3 by axis.", "VASP then ran DD-RSH-CAM on four of the defect's structures and on the perfect cell, with the atoms held. Those are the states that were stable in r²SCAN or might become so, and the hybrid hasn't tested any other charge. The valence-band top is the perfect cell's highest level, moved by r²SCAN's step from its k-point to the true top, and the gap of 2.9 eV is DD-RSH-CAM's by our DFT code. These values leave out spin–orbit coupling, which narrows the ground state's gap by 0.25 eV. DD-RSH-CAM's share of exact exchange falls from 100% at short range to 14% at long range, which is the inverse of the crystal's electronic permittivity, and is half way between at 0.4 Å.", "Only the nearest neighbours are listed, so longer bonds may be left out.", "The remaining notes are on the crystal's structure and ground state.", "The gap in r²SCAN+rVV10 is typically 20 to 30% too narrow, by our tests.", "With spin–orbit coupling a gap in r²SCAN+rVV10 is usually too narrow, so it needn't be nearer the real one than the gap without."], "structure": {"cell": {"a": 4.121, "b": 7.19, "c": 6.796}, "sites": [["Zn", "2a", 0, 0.0901, 0], ["Be", "2a", 0, 0.4222, 0.4972], ["Te", "2a", 0, 0.1013, 0.3837], ["Te", "2a", 0, 0.4316, 0.8623]], "relaxed_in": "r²SCAN+rVV10", "starting_structure": "a calculated one from the Alexandria database"}, "values": {"host_band_gap_eV": 2.87, "stable_charges": [1, -1], "transition_levels": [{"charges": "+1/-1", "above_valence_band_eV": 2.0, "below_conduction_band_eV": 0.87}]}, "ground_state": {"method": "r²SCAN+rVV10", "program": "our DFT code", "energy_above_hull_meV_per_atom": 24, "magnetic_order": "none"}, "notes_on_the_results": {"notes": ["As the Fermi level rises through the gap, the defect's charge goes from +1 to −1. (+1/−1) lies 2.00 eV above the valence-band top and 0.87 eV below the conduction-band bottom. It takes more than one electron at once (negative U), and there the charge 0 lies 0.21 eV higher.", "Counting from the valence-band top, the study from r²SCAN+rVV10's energies, in HSE06's gap of 2.6 eV, has (+1/−1) at 1.94 eV. That puts (+1/−1) 0.63 eV below HSE06's conduction-band bottom.", "At a charge of +1, it has 4 Te at 2.60 to 2.64 Å, where Be had 4 Te at 2.43 to 2.49 Å. At a charge of −1, it has 3 Te at 2.69 to 2.82 Å and 2 Zn at 2.76 to 2.81 Å, where Be had 4 Te at 2.43 to 2.49 Å (of which 1 Te is now 4.13 Å away), and lies 1.8 Å off the site."]}, "run_times": {"this_property": ["Our DFT code, r²SCAN DFPT permittivity and Born charges with their ground state (8 atoms, 72 k-points, further k-points of its own for the field's response): 33 s on 16 vCPUs (AMD EPYC).", "Our DFT code, RPA@r²SCAN dielectric matrix at one q-point with its ground state (8 atoms, 2 k-points, 840 empty bands, 150 eV screening cutoff): 15 s on 16 vCPUs (AMD EPYC).", "Our DFT code, DD-RSH-CAM single point (8 atoms, 54 k-points): 39 s on 16 vCPUs (AMD EPYC).", "Our DFT code, DD-RSH-CAM's screened stand-in single point with band energies (8 atoms, 54 k-points, bands at 3 k-points): 54 s on 16 vCPUs (AMD EPYC).", "Our DFT code, r²SCAN single point, 2 runs (8 atoms): 4 s (54 k-points) and 10 s (180 k-points) on 4 vCPUs (AMD EPYC).", "Our DFT code, r²SCAN single point with band energies, 4 runs (8 atoms, 54 k-points): from 6 s (bands at 7 k-points) to 14 s (bands at 78 k-points) on 4 vCPUs (AMD EPYC), summing to 34 s.", "Our DFT code, HSE06 single point with band energies (8 atoms, 54 k-points, bands at 3 k-points): 48 s on 16 vCPUs (AMD EPYC).", "Our DFT code, r²SCAN single point with band energies (8 atoms, 108 k-points, bands at 4 k-points): 16 s on 4 vCPUs (AMD EPYC).", "Our DFT code, r²SCAN DFPT Γ-point phonons, permittivity and Born charges with their ground state (8 atoms, 72 k-points, further k-points of its own for the field's response): 38 s on 16 vCPUs (AMD EPYC).", "pydefect, finite-size charge corrections, 16 runs: 2 to 3 s each on 4 vCPUs, summing to 35 s.", "Its runs, timed or not, include those on the perfect crystal, and the semilocal search for the defect's structures."]}}